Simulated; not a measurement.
{"formula": "NpIBr6", "space_group": "C2/m", "property": "orbital make-up of the electronic states", "method": {"name": "r²SCAN+rVV10, with Löwdin's projections of the states", "program": "our DFT code", "known_error": "In our tests on 61 crystals, our DFT code and VASP agreed within 0.05 eV on a centre and 1 point on a share nine times in ten, but another choice of orbitals often changes a share by 10 to 60% of itself, and typically moves a centre by 0.1 eV, or by 0.3 for an early metal's d and 0.7 for a metal's p."}, "notes": ["Our DFT code projects the states on free atoms' orbitals, made orthogonal by Löwdin's method, and our own script averages over energy, so counts and shares are approximate.", "A shell's centre is the mean energy of the middle 80% of its filled states, over all its element's atoms, and its marks are the means around their 10% and 90% points. Its count includes its share of the bonds, so a formally empty shell has one too.", "Energies are from the valence-band top, and states are counted down to −12 eV, or −17 for Np 6d, I 5p and Br 4p. A shell may have gaps between its marks, so its centre is a mean and needn't be a level. Weight in a distant band can pull a mark far out, and the centre too.", "In reality the 5f states of Np are much changed by spin–orbit coupling and by correlation, which are left out, so their figures are only a rough guide.", "The shares of the highest filled and the lowest empty state are means over any states that are degenerate with them. Those within 0.3 eV can differ, since a flatter band nearby can outweigh that state.", "The rest of the states lies in shells that aren't named, such as most elements' outer s, or in no orbital, as between the atoms. Most metals' empty p shells aren't projected on, so their neighbours' counts and shares take in part of that weight.", "The d shell of Np is wide enough to take in part of the neighbours' states, so its weight in the filled states can be too high.", "These states are calculated without spin–orbit coupling, which would split Br 4p and I 5p.", "The remaining notes are on the crystal's structure and ground state.", "A partly filled 5f shell has several states in r²SCAN, and a calculation can end in one that is up to 0.1 eV per atom above the lowest, with another gap and another ranking of the magnetic orders.", "The ground state's moments on neptunium are the spins alone, without the orbital moments that spin–orbit coupling brings. The real moments on neptunium, and their order, may be quite different, or they may vanish.", "r²SCAN puts the filled 5f levels of neptunium too high and the empty ones too low, so the real gap may be much wider than r²SCAN's, as it was by 1.5 to 2 eV in our tests of three dioxides.", "With spin–orbit coupling a gap in r²SCAN+rVV10 is usually too narrow, so it needn't be nearer the real one than the gap without.", "r²SCAN+rVV10 can choose the wrong magnetic order, or give one to a crystal that really has none."], "values": {"filled_shells": {"Np 6d": {"electrons_per_atom": 2.4, "centre_eV": null, "lower_mark_eV": null, "upper_mark_eV": -1.5}, "Np 5f": {"electrons_per_atom": 3.9, "centre_eV": -1.06, "lower_mark_eV": -1.8, "upper_mark_eV": -0.3}, "I 5p": {"electrons_per_atom": 4.8, "centre_eV": -1.06, "lower_mark_eV": -4.4, "upper_mark_eV": -0.1}, "Br 4p": {"electrons_per_atom": 5.1, "centre_eV": -1.77, "lower_mark_eV": -3.2, "upper_mark_eV": -0.6}}, "shares_within_0.3_eV_of_the_valence_band_top_percent": {"I 5p": 61, "Br 4p": 30, "Np 5f": 7, "Np 6d": 1, "the rest": 1}, "shares_within_0.3_eV_of_the_conduction_band_bottom_percent": {"Np 5f": 72, "Br 4p": 26, "the rest": 1}, "shares_of_the_highest_filled_state_percent": {"Br 4p": 53, "I 5p": 46, "Np 6d": 1}, "shares_of_the_lowest_empty_state_percent": {"Np 5f": 59, "Br 4p": 39, "I 5p": 1, "the rest": 2}}, "structure": {"cell": {"a": 6.926, "b": 11.285, "c": 8.528, "beta": 109.75}, "sites": [["Np", "2a", 0, 0, 0], ["I", "2d", 0, 0.5, 0.5], ["Br", "4i", 0.4285, 0, 0.1683], ["Br", "8j", 0.0473, 0.1637, 0.7968]], "relaxed_in": "r²SCAN+rVV10", "starting_structure": "a calculated one from the Alexandria database"}, "ground_state": {"method": "r²SCAN+rVV10", "program": "our DFT code", "energy_above_hull_meV_per_atom": 62, "magnetic_order": "antiferromagnetic"}, "notes_on_the_results": {"notes": ["Part of Np 6d lies far down, among the s bands, which pull its lower mark down to −14.1 eV, and can pull its centre too, which comes out at −4.25 eV, so neither is given as a value."]}, "run_times": {"this_property": ["Our DFT code, r²SCAN+rVV10 single point with density of states (16 atoms, 36 k-points, 288-point k-mesh for the density of states, spin-polarised): 3.4 min on 16 vCPUs (Intel Xeon)."]}}